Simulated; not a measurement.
{"formula": "Sr2PtP", "space_group": "P2_1/m", "property": "Bader charges", "method": {"name": "r²SCAN+rVV10, with Bader's analysis of the density", "program": "our DFT code", "known_error": "In our tests on over 100 crystals, our DFT code's and VASP's mean charges of an element differed by 0.01 e in the median, and by about 0.3 e at most, in perchlorates, where our DFT code's match a calculation with all the electrons."}, "notes": ["A Bader charge is not an oxidation state: in a salt it's usually smaller, and in an alloy it also counts how the atoms share the space.", "Our own script averages the atoms' charges, and gives any maximum of the density on a bond between two like atoms of a non-metal or metalloid to those atoms.", "Electrons between the atoms, as in an electride, count as an atom's unless the density has a maximum there.", "The values leave out spin–orbit coupling."], "values": {"mean_charges_e": {"Sr": 1.33, "Pt": -1.45, "P": -1.21}, "mean_basin_volumes_Å3": {"Sr": 20.5, "Pt": 33.6, "P": 29.4}}, "structure": {"cell": {"a": 5.773, "b": 4.39, "c": 8.513, "beta": 105.45}, "sites": [["Sr", "2e", 0.208, 0.25, 0.4153], ["Sr", "2e", 0.7231, 0.25, 0.9384], ["Pt", "2e", 0.1898, 0.25, 0.7696], ["P", "2e", 0.6654, 0.25, 0.2851]], "relaxed_in": "r²SCAN+rVV10", "starting_structure": "a calculated one from the Alexandria database"}, "ground_state": {"method": "r²SCAN+rVV10", "program": "our DFT code", "energy_above_hull_meV_per_atom": 114, "magnetic_order": "none"}, "run_times": {"this_property": ["Our DFT code, r²SCAN+rVV10 single point with Bader charges (8 atoms, 420 k-points): 14 s on 16 vCPUs (AMD EPYC)."]}}